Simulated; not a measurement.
{"formula": "CaAl2Br8", "space_group": "C2/m", "property": "orbital make-up of the electronic states", "method": {"name": "r²SCAN+rVV10, with Löwdin's projections of the states", "program": "our DFT code", "known_error": "In our tests on 61 crystals, our DFT code and VASP agreed within 0.05 eV on a centre and 1 point on a share nine times in ten, but another choice of orbitals often changes a share by 10 to 60% of itself, and typically moves a centre by 0.1 eV, or by 0.3 for an early metal's d and 0.7 for a metal's p."}, "notes": ["Our DFT code projects the states on free atoms' orbitals, made orthogonal by Löwdin's method, and our own script averages over energy, so counts and shares are approximate.", "A shell's centre is the mean energy of the middle 80% of its filled states, over all its element's atoms, and its marks are the means around their 10% and 90% points. Its count includes its share of the bonds, so a formally empty shell has one too.", "Energies are from the valence-band top, and states are counted down to −17 eV. A shell may have gaps between its marks, so its centre is a mean and needn't be a level. Weight in a distant band can pull a mark far out, and the centre too.", "The shares of the highest filled and the lowest empty state are means over any states that are degenerate with them. Those within 0.3 eV can differ, since a flatter band nearby can outweigh that state.", "The empty d shell of Ca is projected on for the shares, and not for the counts.", "The d shell of Ca is wide enough to take in part of the neighbours' states, so its weight in the filled states can be too high.", "These states are calculated without spin–orbit coupling, which would split Br 4p.", "The remaining notes are on the crystal's structure and ground state.", "The gap of a halide in r²SCAN+rVV10 is typically 25 to 35% too narrow, by our tests."], "caution": "Some of these results are doubtful; see the notes after them.", "structure": {"cell": {"a": 13.671, "b": 8.131, "c": 6.539, "beta": 95.88}, "sites": [["Ca", "2a", 0, 0, 0], ["Al", "4i", 0.1842, 0, 0.635], ["Br", "4i", 0.1791, 0, 0.2781], ["Br", "4i", 0.3445, 0, 0.7628], ["Br", "8j", 0.0972, 0.2257, 0.744]], "relaxed_in": "r²SCAN+rVV10", "starting_structure": "a calculated one from the Open Quantum Materials Database"}, "values": {"filled_shells": {"Al 3p": {"electrons_per_atom": 1.6, "centre_eV": null, "lower_mark_eV": null, "upper_mark_eV": -1.9}, "Br 4p": {"electrons_per_atom": 5.4, "centre_eV": -1.46, "lower_mark_eV": -3.3, "upper_mark_eV": -0.2}}, "shares_within_0.3_eV_of_the_valence_band_top_percent": {"Br 4p": 98, "Al 3p": 1, "the rest": 1}, "shares_within_0.3_eV_of_the_conduction_band_bottom_percent": {"Ca 3d": 24, "Br 4p": 16, "Al 3p": 2, "the rest": 59}, "shares_of_the_highest_filled_state_percent": {"Br 4p": 98, "Ca 3d": 1, "Al 3p": 1}, "shares_of_the_lowest_empty_state_percent": {"Br 4p": 16, "Ca 3d": 13, "the rest": 70}}, "ground_state": {"method": "r²SCAN+rVV10", "program": "our DFT code", "energy_above_hull_meV_per_atom": 0, "magnetic_order": "none"}, "notes_on_the_results": {"notes": ["Part of Al 3p lies far down, among the s bands, which pull its lower mark down to −13.9 eV, and can pull its centre too, which comes out at −6.40 eV, so neither is given as a value.", "The rest of the states lies in shells that aren't named, such as most elements' outer s, or in no orbital, as between the atoms. At the conduction-band bottom it is so large that the named shells are a poor description. Most metals' empty p shells aren't projected on, so their neighbours' counts and shares take in part of that weight.", "The remaining notes are on the crystal's structure and ground state.", "The crystal's relaxation moved far from the starting structure."]}, "run_times": {"this_property": ["Our DFT code, r²SCAN+rVV10 single point with density of states, 2 runs (11 atoms, 4×4×4 k-mesh, 576-point k-mesh for the density of states): 17 to 25 s each on 16 vCPUs.", "Of these, the runs added for the analysis of the shells (methods run: r²SCAN+rVV10) used 6.7 vCPU-minutes.", "Of these, the runs added for the analysis of the band edges (methods run: r²SCAN+rVV10) used 4.5 vCPU-minutes.", "A calculation may also rest on runs that weren't added for it."]}}